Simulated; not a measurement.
{"formula": "LiScPaS4", "space_group": "Imma", "property": "refractive index and optical absorption", "method": {"name": "r²SCAN by independent particles, moved to HSE06's gap, without excitons, local fields, phonons or spin–orbit coupling", "program": "dft"}, "notes": ["The remaining notes are on the crystal's structure and ground state.", "Few compounds of Pa have been made, so a missing competing phase is likelier than usual.", "A partly filled 5f shell has several states in r²SCAN, and a calculation can end in one that is up to 0.1 eV per atom above the lowest, with another gap and another ranking of the magnetic orders.", "r²SCAN puts the filled 5f levels of protactinium too high and the empty ones too low, so the real gap may be much wider than r²SCAN's.", "r²SCAN can choose the wrong magnetic order, or give one to a crystal that really has none."], "caution": "Some of these results are doubtful; see the notes after them.", "values": {"refractive_index_at_589_nm": null, "onset_of_direct_absorption_at_1_per_μm_eV": null}, "structure": {"cell": {"a": 7.532, "b": 8.119, "c": 10.909}, "sites": [["Li", "4e", 0, 0.25, 0.6369], ["Sc", "4c", 0.25, 0.25, 0.25], ["Pa", "4a", 0, 0, 0], ["S", "8h", 0, 0.0281, 0.2482], ["S", "8i", 0.2442, 0.25, 0.0103]], "relaxed_in": "r²SCAN", "starting_structure": "a calculated one from the Alexandria database"}, "ground_state": {"method": "r²SCAN", "program": "dft", "energy_above_hull_meV_per_atom": 46, "magnetic_order": "ferromagnetic", "kind_of_order_is_decided_in_this_method": false}, "notes_on_the_results": {"notes": ["The unshifted direct gap is under 0.15 eV. The dipoles grow as one over that gap, and a shift doesn't shrink them, so the absorption near the edge can be far too high. So none of the figures in these notes is given as a value.", "Optical spectrum by independent particles, in the DFT code with r²SCAN, without excitons, local fields, phonons or spin–orbit coupling. Every transition is moved up by 1.31 eV, which makes the least direct gap 1.40 eV, as in HSE06. That is also its band gap, to within 0.02 eV.", "The transition across r²SCAN's least direct gap, at Γ, is weak: its Kane energy 2|p|²/m is 0.04 eV, as a mean over polarisations (0.11 along a, 0.01 along b and 0.00 along c). That is summed over the 2 transitions within about 0.03 eV of the lowest. The first one at that point whose mean Kane energy is 1 eV or more lies 2.42 eV higher.", "Averaged over polarisations, absorption reaches 1 per μm (10⁴ cm⁻¹) at 1.40 eV, which is at the band gap of 1.39 eV, and 10 per μm at 4.06 eV. At 589 nm (2.10 eV) it is 5.9 per μm.", "Some polarisation reaches 1 per μm at 1.40 eV, and at 1.51 eV all of them do, a spread of 0.12 eV. By axis, it is first reached at 1.40 eV along a, 1.44 eV along b and 1.51 eV along c.", "Up to 8 eV, the mean ε₂, smoothed by 0.1 eV, has peaks of 1.3 at 2.0 eV and 6.5 at 5.1 eV.", "With the ions held, the mean permittivity is 5.56 in the static limit, for a long-wave index of 2.36 and a birefringence of 0.020. At 589 nm the mean refractive index is 2.26 (2.18 along a, 2.22 along b and 2.39 along c), with a birefringence of 0.204. That photon's energy lies above the direct gap, so the index there is the real part of a complex one, and can change fast with the wavelength. The mean index doesn't rise from 656 nm to 486, where it is 2.43 and 2.30, so it has no Abbe number.", "Sunlight (AM1.5G) offers 33.1 mA/cm² above the band gap of 1.39 eV, of which a film 500 nm thick on a mirror, with no reflection at its front, absorbs 31.8. With only the radiative loss of a perfect absorber with that gap, the film's efficiency would be 32.1%.", "The shift exceeds the gap that it corrects, so the strength of the absorption near the edge is uncertain. In a magnet one shift for all transitions is crude, and those within an ion's own shell, which colour many such crystals, are missing. With Pa, spin–orbit coupling could lower the edge by anything from almost nothing to about 1.2 eV, and no value from this spectrum is corrected for that. If p, d or f levels of Pa form a band edge, spin–orbit coupling mixes them, which can brighten a weak or forbidden transition, though not one that parity forbids, and can shrink the spread between polarisations. r²SCAN misplaces the f levels of Pa, so the transitions from or to them are unreliable.", "The remaining notes are on the crystal's structure and ground state.", "The ground state's moments on protactinium are the spins alone, without the orbital moments that spin–orbit coupling brings. The real moments on protactinium, and their order, may be quite different, or they may vanish.", "The magnetic order is undecided, since the lowest states are too close to rank with confidence.", "The gap depends on the order: in r²SCAN and on the same k-points, another state, with opposed spins and no net moment, has a gap of 0.25 eV."], "on_the_method": {"known_error": "Our tests don't cover a spectrum that fails its checks."}}, "run_times": {"this_property": ["HSE06 single point with band energies, 2 runs (14 atoms, 3×3×3 k-mesh, bands at 6 k-points, spin-polarised): 2.2 to 3.5 min each on 16 vCPUs (AMD EPYC).", "PBEsol+U single point, 2 runs (14 atoms, 2×2×2 k-mesh, spin-polarised): 18 s to 2.9 min each on 4 vCPUs (Intel Xeon).", "PBEsol+U search for the lowest filling of the orbitals (14 atoms, 2×2×2 k-mesh, spin-polarised, light settings): 49 s on 4 vCPUs (Intel Xeon).", "r²SCAN single point with independent-particle optics (14 atoms, 360 k-points, 96 empty bands, k·p interpolation between the k-points, spin-polarised): 12 min on 32 vCPUs (Intel Xeon).", "r²SCAN single point with independent-particle optics (14 atoms, 360 k-points, 1 k-point for the optics, 52 empty bands, spin-polarised): 2.6 min on 16 vCPUs (Intel Xeon).", "Together these used 9.0 vCPU-hours."]}}